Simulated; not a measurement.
{"formula": "LaCuMnSe3", "space_group": "P2_1/m", "property": "dielectric response", "method": {"name": "r²SCAN finite displacements for the vibrations and the Born charges, by forces and Berry phases, and HSE06 perturbation theory for the electronic permittivity, at 0 K, in its magnetic order and averaged over that order's domains", "program": "dft", "known_error": "In our tests of this method on magnetic insulators in which HSE06 gave a value, most of them with a U, the electronic permittivity was typically 5% from the measured one (12 crystals, whose mean errors reached 10%), and the static one typically 7% (15, many measured at room temperature, whose mean errors reached 21%)."}, "notes": ["Perturbation theory here doesn't take r²SCAN with spin, so the electronic permittivity is HSE06's, on the same structure.", "The indices and the reflectance, at normal incidence, hold well below the gap and above the vibrations, and the polarisability is by Clausius and Mossotti's relation. A single permittivity is a mean over directions, and the single index and the reflectance follow from the mean electronic permittivity. The principal indices are listed lowest first, and the birefringence is their spread.", "Tensors have x along a and y in the plane of a and b, and a Born tensor is that of the atom at its site's listed position, with a row for each direction of the field. An element's sites are numbered in the structure's order.", "The listed frequencies are harmonic, at Γ and transverse, with each degenerate set given once. Stability away from Γ wasn't calculated.", "The remaining notes are on the crystal's structure and ground state.", "r²SCAN can choose the wrong magnetic order, or give one to a crystal that really has none."], "caution": "Some of these results are doubtful; see the notes after them.", "structure": {"cell": {"a": 7.999, "b": 4.011, "c": 8.756, "beta": 103.53}, "sites": [["La", "2e", 0.1911, 0.25, 0.244], ["Cu", "2e", 0.0772, 0.25, 0.5791], ["Mn", "2e", 0.6646, 0.25, 0.1546], ["Se", "2e", 0.1014, 0.25, 0.8641], ["Se", "2e", 0.5657, 0.25, 0.8433], ["Se", "2e", 0.7589, 0.25, 0.4765]], "relaxed_in": "r²SCAN", "starting_structure": "a calculated one from the Alexandria database"}, "values": {"static_permittivity": 20.0, "electronic_permittivity": 7.83, "ionic_permittivity": 12.2, "refractive_index": 2.8, "principal_refractive_indices": [2.702, 2.825, 2.866], "birefringence": 0.164, "reflectance_below_the_gap": 0.224, "electronic_polarisability_Å3_per_formula_unit": 22.7, "static_permittivity_tensor": [[20.7, 0, -1.2], [0, 21.9, 0], [-1.2, 0, 17.3]], "electronic_permittivity_tensor": [[7.49, 0, -0.3], [0, 8.21, 0], [-0.3, 0, 7.8]], "born_charges_e": [{"site": "La", "mean": 4.35, "tensor": [[4.18, 0, -0.89], [0, 4.77, 0], [-0.75, 0, 4.12]]}, {"site": "Cu", "mean": 0.61, "tensor": [[0.49, 0, 0.15], [0, 0.85, 0], [0.19, 0, 0.48]]}, {"site": "Mn", "mean": 2.78, "tensor": [[2.76, 0, 0.34], [0, 2.85, 0], [0.35, 0, 2.73]]}, {"site": "Se1", "mean": -2.64, "tensor": [[-2.56, 0, -0.22], [0, -2.78, 0], [-0.16, 0, -2.57]]}, {"site": "Se2", "mean": -2.79, "tensor": [[-3.31, 0, 0.45], [0, -3.1, 0], [0.31, 0, -1.98]]}, {"site": "Se3", "mean": -2.32, "tensor": [[-1.56, 0, 0.17], [0, -2.6, 0], [0.07, 0, -2.78]]}], "infrared_active_frequencies_cm-1": [51, 62, 86, 93, 103, 113, 124, 129, 138, 138, 148, 157, 165, 180, 190], "permittivity_that_each_adds": [0.56, 0.12, 0.03, 0.03, 1.34, 1.22, 0.37, 2.87, 2.83, 1.63, 0.38, 0.26, 0.5, 0.0, 0.03], "other_optical_frequencies_cm-1": [54, 58, 71, 84, 96, 102, 107, 114, 118, 134, 137, 149, 156, 165, 173, 176, 180, 190], "highest_polar_longitudinal_frequency_cm-1": 213}, "ground_state": {"method": "r²SCAN", "program": "dft", "energy_above_hull_meV_per_atom": 24, "magnetic_order": "antiferromagnetic"}, "notes_on_the_results": {"notes": ["Of the 12.2 that the ions add to the mean permittivity, 2.87 comes from the vibration at 129 cm⁻¹ (kinetic energy 52% Se, 27% Mn and 13% La), 2.83 from that at 138 cm⁻¹ (61% Se, 22% Mn and 17% La) and 1.63 from that at 138 cm⁻¹ (43% Se, 21% Mn, 20% La and 15% Cu). The lowest vibration that adds 0.1 or more is at 51 cm⁻¹ (44% Se, 37% Cu and 15% La), and adds 0.56. The polar vibrations' mean frequency, weighted by what each adds and taken over inverse squares, is 113 cm⁻¹.", "The lowest optical vibration's kinetic energy is 44% Se, 37% Cu and 15% La, and the highest one's 57% Se and 34% Cu.", "Where the gap without exact exchange is narrow or closed, as it is here, HSE06's electronic permittivity can be far off.", "The structure's symmetry forbids piezoelectricity.", "For comparison, the crystal was relaxed again and calculated wholly in PBEsol, with a U of 3.9 eV on Mn. Its volume there is 2.5% smaller. Its gap on the k-mesh is then 0.77 eV. That gives a mean electronic permittivity of 9.68 and a static one of 20.3, with the lowest vibration at 47 cm⁻¹. That relaxation, and any run in PBEsol with phonons or Berry phases, count in this record's times, but not in its values.", "The remaining notes are on the crystal's structure and ground state.", "Without a U, the gap in r²SCAN of a compound with moments on an open d shell can be several times too narrow."]}, "run_times": {"this_property": ["r²SCAN finite-difference Γ-point phonons with their ground state (24 atoms, 40 k-points, spin-polarised): 29 min on 16 vCPUs (Intel Xeon).", "r²SCAN single point with Berry-phase polarisation, 37 runs (24 atoms, 5×5×5 k-mesh, spin-polarised): 46 s to 5.2 min each on 16 vCPUs, summing to 1.7 h.", "HSE06 single point (24 atoms, 3×3×3 k-mesh, spin-polarised): 3.1 min on 16 vCPUs (Intel Xeon).", "HSE06 DFPT permittivity and Born charges with their ground state (24 atoms, 3×3×3 k-mesh, further k-points of its own for the field's response, spin-polarised): 3.5 h on 32 vCPUs (Intel Xeon).", "PBEsol+U single point, 3 runs (24 atoms, spin-polarised): from 9 s (3×3×3 k-mesh) to 39 s (80 k-points) on 16 vCPUs (AMD EPYC), summing to 87 s.", "PBEsol+U relaxation (24 atoms, 36 k-points, spin-polarised, 5 steps): 35 s on 16 vCPUs (AMD EPYC).", "PBEsol+U single point with band energies, 2 runs (24 atoms, 80 k-points, spin-polarised): 44 s (bands at 14 k-points) and 2.2 min (bands at 144 k-points) on 16 vCPUs (AMD EPYC).", "PBEsol+U DFPT Γ-point phonons, permittivity and Born charges with their ground state (24 atoms, 48 k-points, further k-points of its own for the field's response, spin-polarised): 17 min on 16 vCPUs (AMD EPYC).", "Together these used 154 vCPU-hours."]}}